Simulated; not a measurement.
{"formula": "La2Sn5", "space_group": "Cmmm", "property": "Bader charges", "method": {"name": "r²SCAN, with Bader's analysis of the density", "program": "our DFT code", "known_error": "In our tests on over 100 crystals, our DFT code's and VASP's mean charges of an element differed by 0.01 e in the median, and by about 0.3 e at most, in perchlorates, where our DFT code's match a calculation with all the electrons."}, "notes": ["Sites are numbered by element in the order of the structure's list, and are given only where an element's atoms differ by 0.05 e or more.", "A Bader charge is not an oxidation state: in a salt it's usually smaller, and in an alloy it also counts how the atoms share the space.", "Our own script averages the atoms' charges, and gives any maximum of the density on a bond between two like atoms of a non-metal or metalloid to those atoms.", "Electrons between the atoms, as in an electride, count as an atom's unless the density has a maximum there.", "The values leave out spin–orbit coupling."], "caution": "The crystal's structure or ground state is in some doubt; see the notes after the results.", "structure": {"cell": {"a": 4.639, "b": 36.476, "c": 4.716}, "sites": [["La", "4i", 0, 0.2985, 0], ["La", "4i", 0, 0.4326, 0], ["Sn", "2a", 0, 0, 0], ["Sn", "2c", 0.5, 0, 0.5], ["Sn", "4i", 0, 0.1357, 0], ["Sn", "4j", 0, 0.0727, 0.5], ["Sn", "4j", 0, 0.2234, 0.5], ["Sn", "4j", 0, 0.3638, 0.5]], "relaxed_in": "r²SCAN", "starting_structure": "a measured one from the Crystallography Open Database"}, "values": {"mean_charges_e": {"La": 1.35, "Sn": -0.54}, "charges_of_unlike_sites_e": {"Sn1": -0.48, "Sn2": -0.46, "Sn3": -0.47, "Sn4": -0.43, "Sn5": -0.85, "Sn6": -0.48}, "mean_basin_volumes_Å3": {"La": 23.6, "Sn": 30.5}}, "ground_state": {"method": "r²SCAN", "program": "our DFT code", "energy_above_hull_meV_per_atom": 0, "magnetic_order": "none"}, "notes_on_the_results": {"notes": ["The remaining notes are on the crystal's structure and ground state.", "Learned potentials relaxed some other structures of this formula and put them higher, and DFT didn't calculate them, so one may still be lower."]}, "run_times": {"this_property": ["Our DFT code, r²SCAN single point with Bader charges (14 atoms, 432 k-points): 40 s on 16 vCPUs (Intel Xeon)."]}}